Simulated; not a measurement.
{"formula": "Ti6FeGa2", "space_group": "P-62m", "property": "optical response and colour of a metal", "method": {"name": "r²SCAN", "program": "dft", "known_error": "In our tests on 21 metals, its reflectance near 633 nm missed the measured one by 4 percentage points in the median, but by 19 to 28 in copper, TiN and AuAl₂, and in an earlier test by 38 in VN."}, "notes": ["The spectrum is that of independent particles, without local fields or spin–orbit coupling. The free electrons' damping isn't calculated, but taken as 0.1 eV. The transitions between bands are smeared by 0.1 eV, and their lifetimes, which would smooth peaks and dips, are left out.", "A reflectance is a flat surface's at normal incidence, and the colour is that of its mirror reflection in daylight. They and ε are means over polarisations. The film is free-standing and has that mean ε, and the sunlight is AM1.5G. The sphere is far smaller than the wavelength, and a value for a range is a mean over photon energy. The dip is the lowest clear local minimum from 390 to 750 nm, and its place is only rough.", "These are the figures of the magnetic order that is given, and can change much with that order. The plasma energy and colour can be far off if the moments are false.", "The lowest plasmon is taken as the first energy at which ε₁ rises through zero with an ε₂ under 2, or under 5 if that zero is sharp. The strongest peak of energy loss can lie far higher. Over 8 eV ε₁ often grazes zero, so the plasmon can be many eV wide, and another zero could have counted. Its energy hasn't been tested against measurement.", "The remaining notes are on the crystal's structure and ground state.", "r²SCAN puts the magnetic metals Cr, Fe and Co too low in energy beside many of their compounds, so one that has been made can seem unstable, most of all where that element is among its competing phases."], "caution": "The crystal's structure or ground state is in some doubt; see the notes after the results.", "values": {"unscreened_plasma_energy_of_free_electrons_eV": 3.12, "least_unscreened_plasma_energy_over_polarisations_eV": 2.06, "polarisation_of_plasmon_and_onset": "along c", "lowest_plasmon_eV": 17.08, "interband_onset_eV": null, "reflectance_percent": {"450 nm": 48, "550 nm": 52, "633 nm": 51, "650 nm": 51}, "permittivity_at_633_nm": {"ε1": 4.7, "ε2": 20}, "dip_in_reflectance": {"wavelength_nm": 440, "reflectance_percent": 48}, "interband_ε2": {"0.5 eV": 62, "0.75 eV": 38, "1 eV": 29, "1.25 eV": 25, "1.5 eV": 24, "2 eV": 20, "3 eV": 20, "5 eV": 8.0}, "colour_CIELAB": {"L*": 77, "a*": -1, "b*": 3, "C*": 3}, "sunlight_absorbed_by_an_opaque_piece_percent": 45, "daylight_through_a_10_nm_film_percent": 22, "width_of_hyperbolic_range_eV": 0.0, "absorption_of_a_small_sphere_in_water_um2_per_um3": {"400 to 700 nm": 12, "700 to 1350 nm": 5.2}, "mean_interband_ε2_from_800_to_2500_nm": 33}, "structure": {"cell": {"a": 7.333, "c": 3.06}, "sites": [["Ti", "3f", 0.3919, 0, 0], ["Ti", "3g", 0.7486, 0, 0.5], ["Fe", "1a", 0, 0, 0], ["Ga", "2d", "1/3", "2/3", 0.5]], "relaxed_in": "r²SCAN", "starting_structure": "a calculated one from the Alexandria database"}, "ground_state": {"method": "r²SCAN", "program": "dft", "energy_above_hull_meV_per_atom": 44, "magnetic_order": "ferrimagnetic"}, "notes_on_the_results": {"notes": ["The free electrons' plasma energy is 3.12 eV (2.1 across c and 4.6 along c). The plasmon is given for light polarised along c, where the crystal conducts best. That polarisation's ε₁ first rises through zero at 1.39 eV, but with an ε₂ of 24 that is too damped to count as a plasmon. The lowest zero that is sharp, or has little loss, is the plasmon at 17.08 eV.", "For light polarised along c, the ε₂ of the transitions between bands is already over 1 at 0.3 eV, the lowest energy that is looked at, so no onset is given. A clear window, in which it stays under 1 just above the plasmon, is looked for only where the plasmon lies under 5 eV.", "The absorption of a small sphere of it in water has no strong, clear peak between 0.5 and 5 eV, but rises to 66 μm² per μm³ by 5 eV. The sphere's plasmon needs ε₁ near −3.5 and a small ε₂.", "From 0.81 eV to 1.39 eV, ε₁ is negative for one polarisation and positive for another, and that is the widest of several such stretches. But to count as hyperbolic it has to be larger in size than ε₂ in both, and no such range is 0.05 eV wide. Within that stretch it comes nearest at 1.16 eV, where ε is 6.1 + 26i across c and −6.4 + 29i along c.", "The remaining notes are on the crystal's structure and ground state.", "DFT often gives a metal weak moments that the real one lacks, so this one's may not be real."]}, "run_times": {"this_property": ["r²SCAN single point with independent-particle optics (9 atoms, 768 k-points, 140 bands, k·p interpolation between the k-points, spin-polarised): 4.3 min on 4 vCPUs (AMD EPYC)."]}}